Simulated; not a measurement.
{"formula": "BaOsF6", "space_group": "R-3", "property": "effective masses", "method": {"name": "r²SCAN without spin–orbit coupling or phonons, as the bare bands' conductivity masses, averaged over each edge's carriers at 300 K", "program": "The DFT code and BoltzTraP2 26.3.1", "known_error": "We have no test on magnets or on bands as narrow as its electrons' and holes', whose masses depend strongly on the functional, and whose real carriers often hop as small polarons."}, "notes": ["A carrier's mass is the harmonic mean over directions.", "The distance to the next band is the least at one k-point, among the states within 0.1 eV of the edge.", "A density-of-states mass is that of one band with both spins which would hold as many carriers.", "The moments are held in their order, which a real crystal may have lost at 300 K. Another order, even of nearly the same energy, can halve or double a heavy mass.", "Values are capped at 50 mₑ. A heavier mass is only rough, and the interpolation's noise can make it far too light.", "Coordinates of k are in the reciprocal axes of the conventional cell.", "The remaining notes are on the crystal's structure and ground state.", "With spin–orbit coupling a gap in r²SCAN is usually too narrow, so it needn't be nearer the real one than the gap without.", "The magnetic orders were compared without spin–orbit coupling, which is strong on Os, and can change which is lowest.", "r²SCAN can choose the wrong magnetic order, or give one to a crystal that really has none."], "caution": "Some of these results are doubtful; see the notes after them.", "values": {"electron_mass_mₑ": 38, "electron_masses_by_direction_mₑ": {"in the ab plane": "over 50", "along c": 22}, "electron_density_of_states_mass_mₑ": 27, "effective_density_of_conduction_states_at_300_K_per_cm3": 3.5e+21, "conduction_bottom_at": "zone-boundary point k = (0.5, 0.5, 0)", "distance_to_the_next_conduction_band_of_its_spin_eV": 0.0, "distance_to_the_conduction_bottom_of_the_other_spin_eV": 2.34, "hole_mass_mₑ": 20, "hole_masses_by_direction_mₑ": {"in the ab plane": 17, "along c": 30}, "hole_density_of_states_mass_mₑ": 19, "effective_density_of_valence_states_at_300_K_per_cm3": 2e+21, "valence_top_at": "Γ", "distance_to_the_next_valence_band_of_its_spin_eV": "over 3", "distance_to_the_valence_top_of_the_other_spin_eV": 0.67}, "structure": {"cell": {"a": 7.445, "c": 7.173}, "sites": [["Ba", "3a", 0, 0, 0], ["Os", "3b", 0, 0, 0.5], ["F", "18f", 0.0706, 0.2363, 0.6621]], "relaxed_in": "r²SCAN", "starting_structure": "a calculated one from the Open Quantum Materials Database"}, "ground_state": {"method": "r²SCAN", "program": "dft", "energy_above_hull_meV_per_atom": 0, "magnetic_order": "ferromagnetic", "kind_of_order_is_decided_in_this_method": false}, "notes_on_the_results": {"notes": ["Spin–orbit coupling, which is left out, takes much of r²SCAN's gap, so the real masses may be far from these, and even several times lighter.", "Electrons, whose edge lies at the zone-boundary point k = (0.5, 0.5, 0): 59 mₑ in the ab plane and 22.5 along c, with a harmonic mean of 38.4. Their density-of-states mass, that of one band with both spins which would hold as many carriers as all their valleys do, is 26.8 mₑ. At the edge's own wavevector, the next band of its spin lies 0.06 eV higher. Among the states within 0.1 eV of the edge, that vertical distance falls to zero. The other spin's edge lies about 2.34 eV higher.", "Holes, whose edge lies at Γ: 17.0 mₑ in the ab plane and 29.7 along c, with a harmonic mean of 19.9. Their density-of-states mass, that of one band with both spins which would hold as many carriers as all their valleys do, is 18.8 mₑ. At the edge's own wavevector, the next band of its spin lies 4.22 eV lower. Among the states within 0.1 eV of the edge, that vertical distance is no smaller. The other spin's edge lies about 0.67 eV lower.", "HSE06 puts the valence top at zone-boundary point k = (0.5, 0, 0.5), so the holes' masses may differ from these.", "The gap of these bands, 0.65 eV, is well under HSE06's, 2.22, so their edges may be other states than the real ones, or have other shapes.", "The remaining notes are on the crystal's structure and ground state.", "The magnetic order is undecided, since the lowest states are too close to rank with confidence.", "Without a U, the gap in r²SCAN of a compound with moments on an open d shell can be several times too narrow.", "By the formula's charges, its Os has four 5d electrons, and in an octahedron spin–orbit coupling usually leaves such an ion with no moment (J = 0). So the real crystal may well have no moments on Os, and no order of them. In our tests K₂OsBr₆ and Ba₂YIrO₆ kept their moments even with the coupling, though both are really non-magnetic (Warzanowski et al., doi:10.1103/PhysRevB.108.125120, 2023; and Hammerath et al., arXiv:1707.06027, 2017)."]}, "run_times": {"this_property": ["r²SCAN single point with band energies, 4 runs (8 atoms, 432 k-points, spin-polarised): from 11 s (bands at 96 k-points) to 20 s (bands at 320 k-points) on 16 vCPUs (AMD EPYC), summing to 55 s.", "r²SCAN single point with band energies (8 atoms, 432 k-points, bands at 1 k-point, spin-polarised): 13 s on 4 vCPUs (AMD EPYC).", "BoltzTraP2, band interpolation and Boltzmann transport (8 atoms, 3 bands, 169 irreducible k-points): 4 s on 4 vCPUs (Intel Xeon).", "Together these used 16 vCPU-minutes."]}}